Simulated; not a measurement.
{"formula": "CaRuIrGa2", "space_group": "P4/nmm", "property": "magnetic ordering temperature, exchange couplings and magnons", "method": {"name": "r²SCAN linear response, with a classical Monte Carlo", "program": "The DFT code and UppASD 6.0.2"}, "notes": ["The spins are turned slightly, with all the electrons free to relax, and the energy is mapped on E = −Σ J e·e over pairs of unit vectors, so a positive J favours parallel spins.", "The model leaves out anisotropy, which can hold a collinear order against a small gain.", "The Curie–Weiss temperature is much rougher than an ordering temperature, and can have the wrong sign where couplings compete.", "A coupling's neighbours are the number of such pairs that an atom of its first site has, on average.", "The values leave out spin–orbit coupling.", "The remaining notes are on the crystal's structure and ground state.", "The magnetic orders were compared without spin–orbit coupling, which is strong on Ru, and can change which is lowest.", "r²SCAN can give a metal moments that are too large, or that the real one lacks, and can choose the wrong order."], "caution": "Some of these results are doubtful; see the notes after them.", "structure": {"origin_choice": 2, "cell": {"a": 4.083, "c": 10.837}, "sites": [["Ca", "2c", 0.25, 0.25, 0.2492], ["Ru", "2a", 0.75, 0.25, 0], ["Ir", "2c", 0.25, 0.25, 0.6327], ["Ga", "2b", 0.75, 0.25, 0.5], ["Ga", "2c", 0.25, 0.25, 0.862]], "relaxed_in": "r²SCAN", "starting_structure": "a calculated one from the Open Quantum Materials Database"}, "values": {"curie_temperature_K": null, "mean_field_temperature_K": 676, "curie_weiss_temperature_K": 671, "model_keeps_the_order": false, "magnon_bandwidth_meV": null, "mean_spins_with_what_they_induce_μB": {"Ru": 0.93}, "chief_couplings": [{"pair": "Ru–Ru", "distance_Å": 2.89, "neighbours": 4, "J_meV": 41.1}, {"pair": "Ru–Ru", "distance_Å": 4.08, "neighbours": 4, "J_meV": 5.5}, {"pair": "Ru–Ru", "distance_Å": 6.46, "neighbours": 8, "J_meV": -0.8}, {"pair": "Ru–Ru", "distance_Å": 8.66, "neighbours": 4, "J_meV": 2.3}, {"pair": "Ru–Ru", "distance_Å": 12.61, "neighbours": 8, "J_meV": -0.2}, {"pair": "Ru–Ru", "distance_Å": 12.61, "neighbours": 8, "J_meV": 0.01}]}, "ground_state": {"method": "r²SCAN", "program": "dft", "energy_above_hull_meV_per_atom": 83, "magnetic_order": "ferromagnetic", "kind_of_order_is_decided_in_this_method": false}, "notes_on_the_results": {"notes": ["In this calculation it is a metal.", "All of one atom's couplings add up to: Ru +173 meV. The model fades them out between 12 and 24 Å, and each sum is of the faded ones, though the chief couplings are given whole.", "Cooled in UppASD, the model ends in another collinear order, 0.71 meV per spin below this order. That gain is 0.8% of the cooled state's energy. In that state the Ru–Ru pairs at 11.58 Å that are parallel in this order have a mean cosine of −1.00, and the Ru–Ru pairs at 12.61 Å that are parallel in this order have a mean cosine of −1.00.", "In a classical Monte Carlo (UppASD) the cooled state orders at 304 K, against 676 K in mean field. Since that state isn't the collinear order that was calculated, only the mean-field figure, which is nearly the same for both, is given as a value. In one direction its order has next to no stiffness, since its layers or chains are hardly coupled or since couplings cancel, and a lone layer or chain of such spins never quite orders. So the Monte Carlo's figure is only an estimate: the temperature at which the order spreads across the finite sample that was simulated, or across one of its layers. Whether and where the real crystal orders would depend on its anisotropy and on quantum fluctuations, which are left out.", "The response is on a k-mesh of 486 points, with a smearing of 0.1 eV.", "A metal's distant couplings converge slowly. In our test on 142 metals of up to 16 atoms, by the force theorem, a k-mesh 1.5 times as fine, with the couplings faded out by 36 Å, changed the mean-field temperature by a median 1%. It changed those stiffnesses and magnon speeds that we would give as values by a median 3%, and one in ten by over 14%, and it reversed the order's stability against small turns in 9 of the metals.", "The remaining notes are on the crystal's structure and ground state.", "The magnetic order is undecided, since the lowest states are too close to rank with confidence."]}, "run_times": {"this_property": ["r²SCAN single point (10 atoms, 100 k-points, spin-polarised, light settings): 14 s on 4 vCPUs (Intel Xeon).", "r²SCAN single point with exchange couplings (10 atoms, 486 k-points, spin-polarised): 7.3 min on 8 vCPUs (Intel Xeon).", "UppASD, classical Heisenberg Monte Carlo temperature scan with the model's ground state (2 spins and 648 couplings per cell, supercells of some thousands of spins): 19 min on 2 vCPUs (AMD EPYC).", "Together these used 98 vCPU-minutes."]}}